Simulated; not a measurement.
{"formula": "GeSiAsP", "space_group": "P3m1", "property": "piezoelectric response", "method": {"name": "r²SCAN+rVV10, from the Berry phases and stresses of strained cells, the Born charges and the vibrations at Γ, at 0 K, with the response to a field in r²SCAN", "program": "dft", "known_error": "In our tests of r²SCAN on three crystals like wurtzite, d₃₃ was 2 to 20% from the measured one, and a soft crystal's coefficients, or those whose electrons' and atoms' parts largely cancel, can be much further off."}, "notes": ["The coefficients are the independent ones of one domain, in Voigt's notation, with x along a and y in the plane of a and b. e is for a held strain, and d for a free crystal. Both change sign in the inverted crystal."], "caution": "The crystal's structure or ground state is in some doubt; see the notes after the results.", "values": {"largest_longitudinal_e_C_per_m2": 0.15, "largest_longitudinal_d_pC_per_N": 2.6, "largest_shear_d_pC_per_N": 5.1, "size_of_hydrostatic_d_pC_per_N": 0.9, "largest_longitudinal_g_mV_m_per_N": 28.2, "largest_thickness_coupling_k2_percent": 0.1, "largest_shear_thickness_coupling_k2_percent": 0.3, "largest_clamped_film_e31f_C_per_m2": 0.21, "largest_harvesting_figure_GPa": 0.41, "e_C_per_m2": {"e15": 0.03, "e22": 0.15, "e31": -0.05, "e33": 0.03}, "d_pC_per_N": {"d15": 4.4, "d22": 1.4, "d31": -0.4, "d33": 1.6}, "elastic_constants_GPa": {"C11": 159, "C12": 33.1, "C13": 14.3, "C33": 24.2, "C44": 10.2, "C14": 5.9}}, "structure": {"cell": {"a": 3.648, "c": 7.765}, "sites": [["Ge", "1a", 0, 0, 0], ["Si", "1a", 0, 0, 0.3059], ["As", "1b", "1/3", "2/3", 0.8506], ["P", "1c", "2/3", "1/3", 0.4272]], "relaxed_in": "r²SCAN+rVV10", "starting_structure": "a calculated one from the Alexandria database"}, "ground_state": {"method": "r²SCAN+rVV10", "program": "dft", "energy_above_hull_meV_per_atom": 53, "magnetic_order": "none"}, "notes_on_the_results": {"notes": ["The longitudinal e is largest in size along (x, y, z) = (0.00, 1.00, 0.02), at +0.15 C/m². Of that, +0.15 comes from the electrons with the atoms held, and 0.00 from the atoms' shifts.", "A plate's most nearly longitudinal thickness vibration has a coupling k² of up to 0.1%, with the plate's normal along (x, y, z) = (0.00, −1.00, 0.06). Along it, the static permittivity with the cell held is 11.9, and the stiffness against stretching is 160 GPa. A shear thickness vibration's k² is up to 0.3%, with the normal along a. Its motion is along (x, y, z) = (0.00, 0.99, 0.11), with an e of 0.14 C/m² in size and a stiffness at zero field of 63.6 GPa. The static permittivity along that normal is 11.9.", "In a film that its substrate holds in the plane, the transverse coefficient e₃₁,f, which is the charge on its faces for a stretch in the plane, is up to 0.21 C/m² in size, with the film's normal along (x, y, z) = (0.00, 0.98, 0.21). With that normal, e₃₁,f is −0.21 C/m² for a stretch along (x, y, z) = (1.00, 0.00, 0.00), against −0.02 for one across that. Of the −0.21, −0.14 comes from the electrons with the atoms held, and −0.07 from the atoms' shifts, to which the vibration at 453 cm⁻¹ (53% Si and 47% P, by kinetic energy) gives −0.08. The harvesting figure e₃₁,f²/ε is up to 0.41 GPa, with the normal along (x, y, z) = (0.00, 0.96, 0.29), where the film's relative permittivity is 11.6.", "In size, the largest longitudinal d is 2.6 pC/N, along (x, y, z) = (0.00, 0.84, 0.55). The largest voltage coefficient g of a plate with electrodes on its faces, which is d over the free crystal's permittivity, both along its normal, is 28.2 mV m/N, along (x, y, z) = (0.00, 0.72, 0.69). The largest shear coefficient of any cut is 5.1 pC/N in size, with the field along a, and the shear in a plane that contains the field. The hydrostatic coefficient, which is the polarisation that an equal pressure on all sides gives, is 0.9 pC/N in size. For a field along the polar axis, in whichever sense gives the larger result, the least of the three principal strain coefficients is −0.4 pC/N. That is no further from zero than its error of 0.8 pC/N, so its sign isn't settled.", "The remaining notes are on the crystal's structure and ground state.", "In r²SCAN+rVV10, a gap as narrow as this crystal's is often half the real one, or less."]}, "run_times": {"this_property": ["r²SCAN+rVV10 finite-difference Γ-point phonons with their ground state (4 atoms, 243 k-points): 19 s on 16 vCPUs (Intel Xeon).", "r²SCAN DFPT permittivity and Born charges with their ground state (4 atoms, 243 k-points, further k-points of its own for the field's response): 2.1 min on 4 vCPUs (Intel Xeon).", "r²SCAN+rVV10 single point with Berry-phase polarisation, 5 runs (4 atoms, 405 k-points): 9 to 17 s each on 4 vCPUs (Intel Xeon), summing to 73 s.", "Together these used 18 vCPU-minutes."]}}